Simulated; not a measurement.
{"formula": "CdZn3Te4", "space_group": "P-43m", "property": "surface energy and band edges", "of": {"face": "(2 1 0)", "termination": "half a plane of CdZn, with Te at 0.61 Å beneath it as cut"}, "method": {"name": "r²SCAN+rVV10 on a slab, with HSE06 for the band edges that are marked so", "program": "dft", "known_error": "In our tests on ten faces, ionisation energies were on average 0.4 eV off in HSE06 and 0.8 in r²SCAN, and up to 1.1 and 1.7 too low (MgO), and seven faces' affinities 0.3 and 0.4 eV off on average, and up to 0.9 and 1.2; the surface energy is untested."}, "notes": ["The band edges are the crystal's own, and leave out the face's states in the gap.", "The cut leaves half of one plane on each side, and a face that ends in a whole plane can have very different values.", "The cut breaks 7.0 Zn–Te (2.65 Å) and 2.3 Cd–Te (2.79 Å) bonds per nm², for the two new faces together.", "The slab is bare and stoichiometric. A learned potential (PET-OMat) chose its cut and starting positions, from which r²SCAN+rVV10 relaxed it, with its middle held. A reconstruction may have been missed.", "The remaining notes are on the crystal's structure and ground state.", "The gap in r²SCAN+rVV10 is typically 20 to 30% too narrow, by our tests.", "With spin–orbit coupling a gap in r²SCAN+rVV10 is usually too narrow, so it needn't be nearer the real one than the gap without."], "caution": "Some of these results are doubtful; see the notes after them.", "values": {"surface_energy_J_per_m2": 0.65, "ionisation_energy_eV": 5.42, "electron_affinity_eV": 3.85, "ionisation_energy_hse06_eV": 5.66, "electron_affinity_hse06_eV": 3.62, "gap_at_face_eV": 1.08, "filled_surface_states_above_valence_top_eV": 0.49, "tensile_surface_stress_averaged_over_directions_N_per_m": 0.2, "outer_atoms_move_out_from_slab_middle_A": {"Cd": -0.94, "Zn": -1.08}}, "structure": {"cell": {"a": 6.192}, "sites": [["Cd", "1a", 0, 0, 0], ["Zn", "3c", 0, 0.5, 0.5], ["Te", "4e", 0.2598, 0.2598, 0.2598]], "relaxed_in": "r²SCAN+rVV10", "starting_structure": "an ordered model of a disordered alloy, made by putting other elements into a structure from the Materials Project or the Crystallography Open Database and relaxing it with the learned potential PET-OMat", "slab": {"atoms": 96, "thickness_A": 16.6, "surface_cell": {"a": 12.38, "b": 13.85, "gamma": 90.0}}}, "ground_state": {"method": "r²SCAN+rVV10", "program": "dft", "energy_above_hull_meV_per_atom": 11, "magnetic_order": "none"}, "notes_on_the_results": {"notes": ["Relaxing moves Zn atoms by up to 1.2 Å, so the values are of a face that has rearranged, and may no longer end as it was cut.", "The values leave out spin–orbit coupling, which takes the crystal's gap from 1.57 to 1.30 eV, and can move both band edges.", "Another cut of this face gives 0.65 J/m².", "Another cut of this face, which the learned potential puts about as low or lower, wasn't calculated to the end or failed a check."]}, "run_times": {"this_property": ["The learned potential PET-OMat, first guess at the structure, which DFT may not use (8 atoms): 14 s on 4 vCPUs (Intel Xeon).", "The learned potential PET-OMat, screening and relaxations of candidate slabs, 3 runs (at most 128 atoms): from 34 s (1 face) to 3.0 min (9 faces) on 16 vCPUs, summing to 4.5 min.", "r²SCAN+rVV10 single point, 13 runs: from 15 s (24 atoms, 16 k-points, cell with vacuum) to 7.6 min (48 atoms, 36 k-points, cell with vacuum) on 16 vCPUs, summing to 17 min.", "r²SCAN+rVV10 single point, 7 runs: from 6 s (8 atoms, 4×4×4 k-mesh) to 90 s (8 atoms, 864 k-points) on 4 vCPUs, summing to 4.2 min.", "r²SCAN+rVV10 relaxation in a fixed cell (24 atoms, 6 k-points, cell with vacuum, 4 steps): 2.5 min on 4 vCPUs (Intel Xeon Platinum 8259CL).", "r²SCAN+rVV10 relaxation in a fixed cell, 7 runs (cell with vacuum): from 14 s (24 atoms, 9 k-points, 5 steps) to 3.7 min (96 atoms, 4 k-points, 6 steps) on 16 vCPUs (AMD EPYC), summing to 12 min.", "r²SCAN+rVV10 single point with band energies, 4 runs (cell with vacuum): from 27 s (32 atoms, 16 k-points, bands at 11 k-points) to 12 min (96 atoms, 4 k-points, bands at 12 k-points) on 16 vCPUs, summing to 18 min.", "r²SCAN+rVV10 single point with band energies, 2 runs (8 atoms, bands at 1 k-point): 7 s (32 k-points) and 8 s (54 k-points) on 4 vCPUs (AMD EPYC).", "HSE06 single point with band energies (8 atoms, 54 k-points, bands at 1 k-point): 24 s on 16 vCPUs (AMD EPYC).", "HSE06 single point, 3 runs (cell with vacuum): from 4.9 min (24 atoms, 4 k-points) to 5.5 min (64 atoms, 1 k-point) on 16 vCPUs (AMD EPYC), summing to 15 min.", "HSE06 single point (64 atoms, 1 k-point, cell with vacuum): 10 min on 32 vCPUs (AMD EPYC).", "Together these used 24 vCPU-hours.", "These runs were for 5 cuts of its faces together."]}}